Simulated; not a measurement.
{"reaction": "ZnMe(NEt2) → Zn(NEt2) + Me", "what": "Loss of Me from (diethylamido)(methyl)zinc as a radical, in the gas", "ligands": {"Me": "methyl", "NEt2": "diethylamido"}, "about": "Each species is calculated as one uncharged molecule in vacuum, in its lowest form found, whatever its form in a real solid, liquid or vapour. Molecules are chosen to fill series, and some have never been made.", "series": ["Loss of X from Zn(NEt2)X as a radical, in the gas", "Loss of Me from ZnMeZ as a radical, in the gas"], "method": {"program": "The DFT code, in Gaussian basis sets, with all electrons and scalar relativity (X2C).", "structures": "Shapes, conformers and spins were searched with the learned potential OrbMol-v2. The lowest few of each spin were then relaxed in PBE0-D3(BJ), which also gave the harmonic vibrations. That used x2c-TZVPPall on C and H, and the energies' basis on other atoms.", "energies": "Single points on those structures, each with a search for lower electronic states, in x2c-TZVPPall (quadruple zeta from K on) with added diffuse functions, and with no counterpoise correction. Open shells are unrestricted, and so is a singlet where that lowers it. Each species has the spin that is lowest in ωB97M-V, which is the main method. ωB97M(2) is a double hybrid.", "CCSD(T)": "On restricted Hartree–Fock orbitals, in x2c-TZVPPall, plus MP2's change on going to x2c-QZVPPall with added diffuse functions. Hf to Hg instead have cc-pwCVTZ-PP and cc-pwCVQZ-PP, with core potentials. The valence is correlated, with any shells just under it, and the rest is frozen. It isn't extrapolated to a complete basis.", "thermal_terms": "An ideal gas at 1 bar, of rigid rotors with PBE0-D3(BJ)'s unscaled harmonic vibrations. The entropy of modes under about 100 cm⁻¹ is damped by Grimme's formula. Only one conformer counts, so entropies and free energies of floppy molecules are rough. All the methods share these terms, and the spin–orbit shift.", "charges_and_bond_orders": "Intrinsic charges and spin populations come from the DFT code's own form of intrinsic atomic orbitals, and bond orders are Wiberg–Mayer indices in similar orbitals.", "spin_orbit_coupling": "Only degenerate radicals' first-order lowering is counted, from their PBE0 orbitals, or for a free atom from the DFT code's built-in PBE atom."}, "check_against_measurements": "Bonds like this one missed the check: ωB97M-V puts the first bonds of ZnEt2, CdMe2 and HgMe2 15 to 26% over their measured values, and CCSD(T) is high too. On 36 measured main-group bond enthalpies (nearly all to H, halogens or alkyls, and none of them to Ga or In), ωB97M-V is off by a mean of 10 kJ/mol (3.1%), and passes the marks that were set beforehand.", "check_of_the_search": "Of 139 random reactions that were searched again, with 2.5 times the effort and other random starts, 0 of 263 species and 2 of 32 saddles came out over 4 kJ/mol lower. The largest fall in a barrier was 41 kJ/mol (13%). The reaction enthalpies moved by a mean of 0.1 kJ/mol (0.04%). That leaves out 1 whose repeat hadn't ended.", "products_less_reactants": {"enthalpy_at_298_K_kJ_per_mol": {"ωB97M-V": 324.4, "PBE0-D3(BJ)": 310.1, "r²SCAN-D4": 297.6, "ωB97M(2)": 326.4, "CCSD(T)": 329.1}, "agreement": "The 5 values agree on its sign. They span 32 kJ/mol, or 10% of ωB97M-V's.", "its_parts_kJ_per_mol": {"ωB97M-V electronic energy": 337.9, "spin–orbit shift": 0.0, "PBE0-D3(BJ) zero-point energy": -17.0, "heating to 298 K": 3.5}, "PBE0-D3(BJ)_entropy_at_298_K_J_per_mol_K": 153, "ωB97M-V_Gibbs_energy_at_1_bar_kJ_per_mol": {"298 K": 279, "500 K": 246, "700 K": 213}, "D3(BJ)_dispersion's_part_of_PBE0's_value_kJ_per_mol": 5.6}, "the_broken_bond_in_PBE0-D3(BJ)": {"ligand": "Me", "distances_Å": {"Zn–C": 1.912}, "bond_order": 0.63, "relaxed_force_constant_N_per_m": 241, "ligand's_intrinsic_charge_e": -0.54, "ligand's_Bader_charge_e": -0.37, "electronic_energy_to_part_the_unrelaxed_fragments_kJ_per_mol": 362, "their_relaxation_afterwards_kJ_per_mol": {"the rest": -3, "the ligand": -36}}, "ceilings_on_the_rate": {"method": "A rough ceiling, as no path was searched: the equilibrium constant, times the rate at which the two products would rejoin if every collision of hard spheres 5 Å across did so, and at most kT/h. A barrier to rejoining, a change of spin or the need to line up makes the real rate lower, perhaps by powers of ten. It's the forward rate alone, in the high-pressure limit, so a small molecule at a reactor's pressure can be far slower, and a surface far faster. The rates aren't checked against measurements, and an error of 10 kJ/mol changes one 8-fold at 300 °C. The methods share their entropies, whose error can be tenfold too, and isn't in the spread.", "200 °C": {"log10_of_the_rate_per_s": {"ωB97M-V": -17.6, "PBE0-D3(BJ)": -16.1, "r²SCAN-D4": -14.7, "ωB97M(2)": -17.8, "CCSD(T)": -18.2}, "spread_across_methods_in_powers_of_ten": 3.5, "in_ωB97M-V": {"set_by": "the products' parting", "ΔH_kJ_per_mol": 324, "log10_of_the_prefactor_of_exp(−ΔH/RT)_per_s": 18.2}}, "300 °C": {"log10_of_the_rate_per_s": {"ωB97M-V": -11.3, "PBE0-D3(BJ)": -10.0, "r²SCAN-D4": -8.9, "ωB97M(2)": -11.5, "CCSD(T)": -11.8}, "spread_across_methods_in_powers_of_ten": 2.9, "in_ωB97M-V": {"set_by": "the products' parting", "ΔH_kJ_per_mol": 324, "log10_of_the_prefactor_of_exp(−ΔH/RT)_per_s": 18.2}}, "400 °C": {"log10_of_the_rate_per_s": {"ωB97M-V": -6.9, "PBE0-D3(BJ)": -5.8, "r²SCAN-D4": -4.9, "ωB97M(2)": -7.1, "CCSD(T)": -7.3}, "spread_across_methods_in_powers_of_ten": 2.4, "in_ωB97M-V": {"set_by": "the products' parting", "ΔH_kJ_per_mol": 323, "log10_of_the_prefactor_of_exp(−ΔH/RT)_per_s": 18.1}}}, "species": [{"species": "ZnMe(NEt2)", "name": "(diethylamido)(methyl)zinc", "formula": "C5H13NZn", "spin": "singlet", "starts_relaxed": {"by the learned potential": 32, "by DFT, until clearly higher": 1}, "in_PBE0-D3(BJ)": {"bonds_to_the_centre": [{"ligand": "Me", "count": 1, "distances_Å": {"Zn–C": 1.912}, "bond_order": 0.63, "relaxed_force_constant_N_per_m": 241, "ligand's_intrinsic_charge_e": -0.54}, {"ligand": "NEt2", "count": 1, "distances_Å": {"Zn–N": 1.816}, "bond_order": 0.47, "relaxed_force_constant_N_per_m": 328, "ligand's_intrinsic_charge_e": -0.7}], "angles_degrees": {"C–Zn–N": [180]}, "centre's_charge_e": {"intrinsic": 1.25, "Bader": 0.92}, "dipole_moment_D": 0.09, "highest_filled_level_eV": -5.55, "orbital_gap_eV": 5.29, "zero_point_energy_kJ_per_mol": 454.8, "entropy_at_298_K_J_per_mol_K": 425, "strongest_harmonic_infrared_bands_[cm⁻¹,km/mol]": [[1229, 88], [1247, 87], [2941, 359], [3090, 58], [3124, 78]], "atoms_Å": "Zn 0.000 0.000 0.000; C -0.263 1.592 1.025; H -1.239 2.033 0.807; H -0.226 1.378 2.095; H 0.501 2.339 0.803; C -1.342 -0.618 -2.616; C -0.423 -1.756 -2.224; N 0.243 -1.512 -0.976; C 1.121 -2.576 -0.578; C 1.807 -2.292 0.741; H -0.783 0.316 -2.728; H -2.120 -0.467 -1.862; H -1.839 -0.819 -3.566; H 0.313 -1.915 -3.031; H -1.011 -2.688 -2.173; H 1.890 -2.753 -1.350; H 0.565 -3.526 -0.494; H 1.074 -2.164 1.543; H 2.413 -1.382 0.679; H 2.471 -3.109 1.028"}}, {"species": "Zn(NEt2)", "name": "(diethylamido)zinc", "formula": "C4H10NZn", "spin": "doublet", "⟨S²⟩_in_ωB97M-V": 0.755, "starts_relaxed": {"by the learned potential": 32, "by DFT, until clearly higher": 3}, "in_PBE0-D3(BJ)": {"bonds_to_the_centre": [{"ligand": "NEt2", "count": 1, "distances_Å": {"Zn–N": 1.893}, "bond_order": 0.55, "relaxed_force_constant_N_per_m": 132, "ligand's_intrinsic_charge_e": -0.68}], "centre's_charge_e": {"intrinsic": 0.67, "Bader": 0.47}, "centre's_intrinsic_spin_population": 0.66, "dipole_moment_D": 0.43, "highest_filled_level_eV": -5.37, "orbital_gap_eV": 2.91, "zero_point_energy_kJ_per_mol": 359.6, "entropy_at_298_K_J_per_mol_K": 383, "strongest_harmonic_infrared_bands_[cm⁻¹,km/mol]": [[1202, 55], [2933, 222], [2961, 111], [3096, 69], [3128, 50]], "atoms_Å": "Zn 0.000 0.000 0.000; C -0.083 -2.678 1.506; C 0.976 -2.674 0.424; N 1.336 -1.341 0.012; C 2.334 -1.333 -1.028; C 2.701 0.068 -1.466; H -1.026 -2.255 1.140; H 0.242 -2.091 2.367; H -0.295 -3.694 1.844; H 1.878 -3.175 0.810; H 0.635 -3.293 -0.424; H 3.239 -1.832 -0.645; H 2.023 -1.922 -1.908; H 3.037 0.665 -0.615; H 3.501 0.052 -2.209; H 1.846 0.578 -1.924"}}, {"species": "Me", "name": "methyl radical", "formula": "CH3", "smiles": "[CH3]", "spin": "doublet", "⟨S²⟩_in_ωB97M-V": 0.753}], "run_times": ["search over shapes, conformers and spins, with the learned potential OrbMol-v2, 3 runs (4 to 20 atoms): 14 to 109 s each on 4 vCPUs (AMD EPYC, Intel Xeon).", "PBE0-D3(BJ) relaxations and vibrations, in the DFT code, 2 runs (16 to 20 atoms): 169 to 238 s each on 8 vCPUs (AMD EPYC).", "single points in four functionals, with PBE0's charges and bond orders, in the DFT code, 2 runs (16 to 20 atoms): 95 to 104 s each on 8 vCPUs (AMD EPYC).", "PBE0-D3(BJ) relaxations and vibrations, in the DFT code (4 atoms): 14 s on 4 vCPUs (Intel Xeon).", "single points in four functionals, with PBE0's charges and bond orders, in the DFT code (4 atoms): 15 s on 4 vCPUs (AMD EPYC).", "CCSD(T) in a triple-zeta basis, and MP2 in a quadruple-zeta one, in the DFT code (20 atoms): 449 s on 16 vCPUs (AMD EPYC).", "CCSD(T) in a triple-zeta basis, and MP2 in a quadruple-zeta one, in the DFT code, in which at least one calculation stopped for want of memory (16 atoms): 100 s on 16 vCPUs (AMD EPYC).", "CCSD(T) in a triple-zeta basis, and MP2 in a quadruple-zeta one, in the DFT code (16 atoms): 642 s on 32 vCPUs (Intel Xeon).", "CCSD(T) in a triple-zeta basis, and MP2 in a quadruple-zeta one, in the DFT code (4 atoms): 4 s on 4 vCPUs (AMD EPYC).", "PBE0-D3(BJ) single points of the two unrelaxed fragments, in the DFT code (16 atoms): 11 s on 4 vCPUs (AMD EPYC)."]}